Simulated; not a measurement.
{"formula": "Sb2S3", "space_group": "Pnma", "property": "the gap in a hybrid that is tuned to an exact condition in this crystal", "method": {"name": "an optimally tuned hybrid, starting from the crystal as relaxed in r²SCAN+rVV10", "program": "Our DFT code; Quantum ESPRESSO 7.5 and the patched development version 8.0dev_s227 for the tuning; Wannier90 4.0.3", "run_in": "an optimally tuned hybrid with spin–orbit coupling", "in_general": "It is a PBE-based variant of Wing et al.'s hybrid (arXiv:2012.03278). Exact exchange has a share 1/ε∞ at long range. At short range it is tuned until removing an electron from a valence Wannier function costs its level's depth. Elements beyond Ni bring spin–orbit coupling. On 16 simple solids' measured cells, ours missed measured gaps by 0.13 eV on average, 0.4 at worst, allowing for omitted zero-point motion. Quantum ESPRESSO gives the energies, Wannier90 the function, pydefect the images' term and our DFT code the bands. Our own scripts find the share and the function's level and spread, and take spin–orbit coupling and off-mesh edges from a simpler hybrid.", "caveats": ["With r²SCAN's permittivity in place of a hybrid's, this version's gaps lay 0.1 eV under the published method's on average in 16 solids, and 0.3 eV under at most."]}, "notes": ["The crystal as relaxed in r²SCAN+rVV10 was calculated, with no atom moved, in a hybrid based on PBE whose share of exact exchange changes smoothly with the distance between electrons, from one value to another, and is half-way at 1.3 Å. That distance, set by a range parameter of 0.2 per bohr, is held fixed. Quantum ESPRESSO and Wannier90 tuned the share, and our DFT code gave the bands.", "The share at short range was tuned on a Wannier function of the topmost isolated valence bands (9 per formula unit), the one whose mean level was highest in a first trial. Its centre is at S, and its spread is 2.83 Å²."], "caution": "Some of these results are doubtful; see the notes after them.", "values": {"band_gap_by_the_optimally_tuned_hybrid_in_eV": 1.78, "excess_of_the_least_direct_gap_over_the_band_gap_by_the_optimally_tuned_hybrid_in_eV": 0.11, "tuned_share_of_exact_exchange_at_short_range_in_%": 20.7, "spread_of_the_Wannier_function_that_it's_tuned_on_in_Å²": 2.83}, "structure": {"cell": {"a": 11.479, "b": 3.842, "c": 11.214}, "sites": [["Sb", "4c", 0.0289, 0.25, 0.1732], ["Sb", "4c", 0.3526, 0.25, 0.965], ["S", "4c", 0.0496, 0.25, 0.6223], ["S", "4c", 0.2046, 0.25, 0.3091], ["S", "4c", 0.376, 0.25, 0.5608]], "relaxed_in": "r²SCAN+rVV10", "starting_structure": "a measured one from the Crystallography Open Database"}, "notes_on_the_results": {"notes": ["At long range the share is 9.0%, the inverse of the electronic permittivity, which by perturbation theory in r²SCAN is 11.2, the mean of the principal values 7.7, 12.1 and 13.6. One share is a rough description of screening that differs so much by direction.", "In exact theory, taking an electron out of the highest filled level costs just that level's depth. A solid's bands are too spread out to show whether a hybrid obeys this, so it is asked of the function. In a cell of 60 atoms, with 0.16 eV added for the hole's periodic images, taking the electron out cost 0.01 eV more than the depth at a share of 20%, and 0.07 eV less than the depth at a share of 24%. A straight line through those gives the tuned share, 20.7%. An error of a tenth in the images' term would move that by 0.8 points.", "Band gap in the tuned hybrid, with spin–orbit coupling: 1.78 eV, indirect, from Γ to a point near k = (0, 0, 0.36). At their nearest, the two edges' k-points lie 0.20 Å⁻¹ apart. The least direct gap is 1.89 eV, at a point near k = (0, 0, 0.36). Without the coupling the band gap is 1.84 eV. The change that the coupling makes was found on a coarser k-mesh. Here k is in the reciprocal axes of the conventional cell."]}, "run_times": {"this_calculation": ["Our DFT code, r²SCAN DFPT permittivity and Born charges with their ground state (20 atoms, 32 k-points, 160-point k-mesh for the field's response in a reduced basis): 21 min on 16 vCPUs (Intel Xeon).", "pydefect, image-charge correction: 2 s on 4 vCPUs (AMD EPYC).", "Our DFT code, PBE-based global hybrid single point with band energies (20 atoms, 32 k-points, bands at 1 k-point): 6.0 min on 32 vCPUs (Intel Xeon).", "Our DFT code, PBE-based global hybrid single point with band energies (20 atoms, 6 k-points, bands at 5 k-points): 89 s on 16 vCPUs (Intel Xeon).", "Our DFT code, range-separated hybrid single point (20 atoms, 32 k-points): 86 s on 32 vCPUs (AMD EPYC).", "Our DFT code, range-separated hybrid single point (20 atoms, 6 k-points): 29 s on 16 vCPUs (Intel Xeon).", "Our DFT code, r²SCAN+SOC single point with band energies (20 atoms, 12 k-points, with a search for the band edges over many further k-points): 24 min on 16 vCPUs (Intel Xeon).", "Our DFT code, PBE-based global hybrid+SOC single point with band energies (20 atoms, 6 k-points, bands at 2 k-points): 2.8 min on 32 vCPUs (AMD EPYC)."]}}